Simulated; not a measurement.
{"material": "PdCu on AlGaSb₂(001)", "family": "metallic compounds on III–V and II–VI semiconductors", "design": {"semiconductor": "AlGaSb2", "face": "(001)", "contact": "PdCu"}, "name": "PdCu on AlGaSb₂(001)", "semiconductor": "AlGaSb2", "semiconductor_face": "(001)", "contact": "PdCu", "contact_structure": "relaxed from COD 9008813", "contact_space_group": "Pm-3m", "spin": "none, so any magnetic order is left out", "terminating_element": null, "segregated_element": null, "method": "Periodic cells of alternating semiconductor and contact, each with two interfaces and its own orientation of the contact, which takes the strain. The learned potential PET-MAD chose each cell's endings and arrangement. Our DFT code then relaxed all but the semiconductor's middle in r²SCAN (PAW, 480 eV). A barrier joins r²SCAN's Fermi level to the bulk's HSE06 band edges through the electrostatic potential in that middle, with spin–orbit coupling in the valence edge. It and the interface energy are means of the cell's two interfaces. The interface energy is against the bulk semiconductor and the strained contact, whose strain energy is the learned potential's, at the chemical potentials given, which are in the middle of any range that is left free, and against the pure element for any added atoms. That with no reservoir has each cell at the potentials that favour it least, of those that the two crystals allow with the difference between the two mixed elements held as given. A relaxation has settled once its forces are under 0.12 eV/Å and the next step promises under 0.03 eV, or once they are under 0.35 eV/Å and two steps have gained under 0.03 eV.", "check_against_measurements": {"summary": "This method failed its comparison with measurements on such contacts. Against 47 published barriers of cleanly laid contacts on III–V crystals, nearly all pure metals and two on an antimony-covered face, it was 0.30 eV off (root mean square), and 0.19 eV too low on average. The difference between two contacts on one crystal was 0.22 eV off, which is worse than the 0.17 eV of predicting none, though the difference between two semiconductors under one metal did beat that. These compounds, the ordered alloys and interface energies are unchecked. So these values are this method's, and aren't known to be a real contact's.", "properties": {}}, "notes": ["every interface is clean and at 0 K; the search lets the outer 3 to 4 Å of each crystal mix, which for a reactive metal can take up most or all of the contact, as that may be only 11 Å thick", "the search is short and can miss the lowest arrangement, and the barriers have no image lowering or band bending", "the k-mesh is shifted to leave out the zone's centre, so states at a band's very edge aren't sampled; a negative barrier means that the Fermi level lies in the band, and its size is rough", "VASP supplied the band edges' small steps from the k-mesh to the true extrema, and the spin–orbit shift", "the two mixed elements' chemical potentials differ as the energies of formation of AlSb and GaSb do, or as nearly as the contact allows", "AlGaSb₂ is an ordered crystal, which stands for the alloy with equal parts", "a parent compound's calculated gap is 0.2 to 0.4 eV too narrow, so this crystal's is probably narrower than the real alloy's"], "caution": "Some of these results are doubtful; see the notes after them.", "electron_barrier_eV": 0.55, "hole_barrier_eV": 0.3, "hse06_band_gap_eV": 0.85, "interface_energy_J_per_m2": -0.62, "interface_energy_with_no_reservoir_J_per_m2": -0.4, "values_are": "means over the cells", "cells_without_a_result": 0, "barrier_standard_error_eV": 0.08, "barrier_standard_error_is": "from the difference between a cell's two interfaces", "chemical_potentials_against_the_elements_eV": {"Al": -0.3, "Ga": -0.23, "Sb": -0.23, "Pd": -0.13, "Cu": -0.13}, "cells": [{"contact_face": "(100)", "contact_strains_percent": [-2.5, -2.5], "area_angstrom2": 76.0, "formula": "Al21Cu36Ga16Pd47Sb32", "electron_barrier_eV": 0.46, "hole_barrier_eV": 0.39, "interface_energy_J_per_m2": -0.69, "rough_electron_barriers_at_the_semiconductors_upper_and_lower_faces_from_the_field_in_its_middle_eV": [0.56, 0.35], "depth_of_the_deepest_atom_whose_bonding_differs_from_the_bulks_angstrom": 4.6, "k_mesh": [4, 4, 1], "largest_force_eV_per_angstrom": 0.091, "relaxation_settled": true, "thickest_mixed_layer_angstrom": 6.2, "contact_atoms": 83, "contact_atoms_over_3.6_angstrom_from_the_semiconductors": 30, "structure_from_the_learned_potential": {"lattice_angstrom": [[8.716, 0.0, 0.0], [0.0, 8.716, 0.0], [3.774, 2.308, 39.116]], "species": ["Pd", "Pd", "Pd", "Pd", "Pd", "Pd", "Pd", "Pd", "Pd", "Al", "Cu", "Cu", "Cu", "Cu", "Cu", "Cu", "Cu", "Cu", "Al", "Cu", "Pd", "Al", "Pd", "Pd", "Pd", "Pd", "Pd", "Al", "Al", "Pd", "Pd", "Pd", "Pd", "Sb", "Sb", "Sb", "Sb", "Ga", "Ga", "Ga", "Ga", "Sb", "Sb", "Sb", "Sb", "Al", "Al", "Al", "Al", "Sb", "Sb", "Sb", "Sb", "Ga", "Ga", "Ga", "Ga", "Sb", "Sb", "Sb", "Sb", "Al", "Al", "Al", "Al", "Sb", "Sb", "Sb", "Sb", "Ga", "Ga", "Ga", "Ga", "Sb", "Sb", "Sb", "Sb", "Al", "Al", "Al", "Al", "Sb", "Sb", "Sb", "Sb", "Pd", "Pd", "Ga", "Pd", "Ga", "Pd", "Pd", "Ga", "Sb", "Ga", "Al", "Sb", "Al", "Sb", "Pd", "Pd", "Pd", "Cu", "Pd", "Pd", "Cu", "Al", "Cu", "Sb", "Cu", "Cu", "Cu", "Cu", "Cu", "Cu", "Al", "Pd", "Pd", "Pd", "Pd", "Pd", "Pd", "Pd", "Pd", "Pd", "Cu", "Cu", "Cu", "Cu", "Cu", "Cu", "Cu", "Cu", "Cu", "Pd", "Pd", "Pd", "Pd", "Pd", "Pd", "Pd", "Pd", "Pd", "Cu", "Cu", "Cu", "Cu", "Cu", "Cu", "Cu", "Cu", "Cu"], "cartesian_positions_angstrom": [[0.528, 2.446, -15.478], [0.519, 5.347, -15.363], [3.255, 8.206, -15.317], [6.137, 5.321, -15.466], [3.222, 2.384, -15.431], [6.21, 2.421, -15.507], [0.454, 8.173, -15.215], [3.248, 5.388, -15.299], [6.24, 8.215, -15.342], [4.682, 3.788, -14.146], [7.624, 6.543, -13.851], [4.752, 1.011, -13.874], [7.776, 3.812, -13.904], [7.787, 1.182, -13.901], [4.727, 6.861, -13.74], [1.768, 3.846, -13.651], [1.902, 0.972, -13.642], [1.879, 6.815, -13.528], [6.432, 8.319, -12.749], [3.452, 5.256, -12.51], [6.005, 4.892, -12.431], [6.337, 2.498, -12.25], [3.586, 2.518, -12.141], [0.14, 8.169, -12.165], [0.323, 2.384, -11.947], [0.106, 5.304, -11.984], [4.286, 8.467, -11.55], [2.014, 0.665, -11.104], [1.918, 4.059, -10.969], [2.207, 6.746, -10.777], [6.581, 6.852, -10.751], [6.897, 0.91, -10.553], [4.248, 4.365, -10.152], [4.622, 1.818, -9.643], [4.401, 6.839, -9.371], [0.026, 6.496, -9.389], [0.168, 2.143, -9.266], [0.006, -0.07, -7.746], [-0.006, 4.361, -7.73], [4.35, 0.087, -7.587], [4.356, 4.385, -7.716], [6.537, 8.716, -6.152], [6.537, 4.358, -6.152], [2.179, 0.0, -6.152], [2.179, 4.358, -6.152], [6.537, 6.537, -4.608], [6.537, 2.179, -4.608], [2.179, 6.537, -4.608], [2.179, 2.179, -4.608], [8.716, 6.537, -3.064], [0.0, 2.179, -3.064], [4.358, 6.537, -3.064], [4.358, 2.179, -3.064], [0.0, 0.0, -1.532], [0.0, 4.358, -1.532], [4.358, 0.0, -1.532], [4.358, 4.358, -1.532], [6.537, 8.716, 0.0], [6.537, 4.358, 0.0], [2.179, 0.0, 0.0], [2.179, 4.358, 0.0], [6.537, 6.537, 1.544], [6.537, 2.179, 1.544], [2.179, 6.537, 1.544], [2.179, 2.179, 1.544], [8.716, 6.537, 3.088], [0.0, 2.179, 3.088], [4.358, 6.537, 3.088], [4.358, 2.179, 3.088], [0.0, 0.0, 4.62], [0.0, 4.358, 4.62], [4.358, 0.0, 4.62], [4.358, 4.358, 4.62], [6.537, 8.716, 6.152], [6.537, 4.358, 6.152], [2.179, 0.0, 6.152], [2.179, 4.358, 6.152], [6.417, 6.496, 7.74], [6.803, 2.204, 7.663], [2.075, 6.519, 7.786], [2.247, 2.168, 7.689], [-0.13, 7.604, 8.986], [4.541, 2.608, 8.968], [4.197, 6.01, 9.367], [0.158, 1.998, 9.405], [2.329, 4.039, 9.682], [6.74, 6.262, 10.377], [8.669, 4.633, 10.359], [1.73, 6.616, 10.669], [4.502, 1.315, 11.194], [8.529, -0.043, 11.495], [4.388, 7.523, 11.512], [2.258, 0.128, 12.013], [2.875, 3.359, 12.417], [5.606, 5.545, 12.536], [8.319, 6.286, 12.462], [8.135, 3.061, 12.708], [2.805, 6.118, 12.922], [6.256, 0.168, 13.038], [5.477, 2.832, 13.129], [1.107, 7.568, 13.897], [1.393, 1.69, 13.908], [1.048, 4.811, 14.216], [7.097, 4.849, 14.37], [4.222, 7.638, 14.337], [4.274, 4.796, 14.508], [3.927, 1.538, 14.58], [2.539, 6.177, 15.698], [8.501, 0.352, 15.774], [5.811, 0.325, 15.823], [2.523, 3.382, 15.658], [8.592, 3.236, 15.738], [8.548, 6.27, 15.845], [2.498, 0.148, 15.838], [5.755, 6.318, 15.914], [5.786, 3.285, 15.924], [4.117, 1.838, 17.122], [4.127, 4.735, 17.205], [4.114, 7.604, 17.358], [7.142, 4.727, 17.437], [1.284, 1.859, 17.407], [7.109, 1.874, 17.488], [1.253, 4.736, 17.416], [7.122, 7.622, 17.608], [1.244, 7.558, 17.578], [8.588, 6.084, 19.162], [8.63, 3.31, 19.086], [8.641, 0.43, 19.097], [5.53, 6.099, 18.969], [5.484, 3.309, 18.908], [5.492, 0.426, 18.886], [2.755, 6.089, 19.046], [2.761, 3.318, 18.964], [2.735, 0.414, 18.956], [7.007, 4.663, 20.566], [7.02, 1.834, 20.45], [7.032, 7.684, 20.461], [4.185, 4.696, 20.659], [4.154, 1.822, 20.524], [4.171, 7.662, 20.513], [1.339, 4.693, 20.726], [1.344, 1.837, 20.646], [1.313, 7.648, 20.643], [8.405, 6.214, 22.077], [8.458, 3.183, 22.144], [8.446, 0.42, 22.108], [5.676, 6.278, 22.077], [5.607, 3.125, 22.147], [5.626, 0.412, 22.104], [2.816, 6.258, 22.185], [2.838, 3.177, 22.246], [2.815, 0.38, 22.208]]}, "structure_relaxed_in_r2scan": {"lattice_angstrom": [[8.716, 0.0, 0.0], [0.0, 8.716, 0.0], [3.793, 2.305, 39.065]], "species": ["Pd", "Pd", "Pd", "Pd", "Pd", "Pd", "Pd", "Pd", "Pd", "Al", "Cu", "Cu", "Cu", "Cu", "Cu", "Cu", "Cu", "Cu", "Al", "Cu", "Pd", "Al", "Pd", "Pd", "Pd", "Pd", "Pd", "Al", "Al", "Pd", "Pd", "Pd", "Pd", "Sb", "Sb", "Sb", "Sb", "Ga", "Ga", "Ga", "Ga", "Sb", "Sb", "Sb", "Sb", "Al", "Al", "Al", "Al", "Sb", "Sb", "Sb", "Sb", "Ga", "Ga", "Ga", "Ga", "Sb", "Sb", "Sb", "Sb", "Al", "Al", "Al", "Al", "Sb", "Sb", "Sb", "Sb", "Ga", "Ga", "Ga", "Ga", "Sb", "Sb", "Sb", "Sb", "Al", "Al", "Al", "Al", "Sb", "Sb", "Sb", "Sb", "Pd", "Pd", "Ga", "Pd", "Ga", "Pd", "Pd", "Ga", "Sb", "Ga", "Al", "Sb", "Al", "Sb", "Pd", "Pd", "Pd", "Cu", "Pd", "Pd", "Cu", "Al", "Cu", "Sb", "Cu", "Cu", "Cu", "Cu", "Cu", "Cu", "Al", "Pd", "Pd", "Pd", "Pd", "Pd", "Pd", "Pd", "Pd", "Pd", "Cu", "Cu", "Cu", "Cu", "Cu", "Cu", "Cu", "Cu", "Cu", "Pd", "Pd", "Pd", "Pd", "Pd", "Pd", "Pd", "Pd", "Pd", "Cu", "Cu", "Cu", "Cu", "Cu", "Cu", "Cu", "Cu", "Cu"], "cartesian_positions_angstrom": [[0.488, 2.455, -15.473], [0.469, 5.347, -15.369], [3.217, 8.21, -15.312], [6.138, 5.337, -15.42], [3.198, 2.375, -15.411], [6.205, 2.417, -15.421], [0.422, 8.17, -15.221], [3.22, 5.403, -15.279], [6.23, 8.215, -15.305], [4.648, 3.815, -14.164], [7.617, 6.555, -13.828], [4.69, 0.975, -13.872], [7.776, 3.843, -13.879], [7.819, 1.162, -13.899], [4.677, 6.894, -13.71], [1.741, 3.85, -13.677], [1.864, 0.973, -13.656], [1.832, 6.797, -13.556], [6.427, 8.337, -12.752], [3.415, 5.245, -12.53], [5.976, 4.89, -12.41], [6.309, 2.479, -12.35], [3.571, 2.524, -12.165], [0.14, 8.183, -12.173], [0.308, 2.394, -11.97], [0.117, 5.324, -11.983], [4.357, 8.559, -11.45], [2.023, 0.673, -11.115], [1.901, 4.054, -10.979], [2.243, 6.796, -10.813], [6.614, 6.876, -10.752], [6.888, 0.968, -10.565], [4.186, 4.384, -10.153], [4.63, 1.869, -9.586], [4.447, 6.848, -9.359], [0.05, 6.479, -9.406], [0.186, 2.122, -9.278], [0.002, -0.089, -7.75], [-0.003, 4.35, -7.733], [4.348, 0.091, -7.588], [4.361, 4.362, -7.718], [6.537, 8.716, -6.152], [6.537, 4.358, -6.152], [2.179, 0.0, -6.152], [2.179, 4.358, -6.152], [6.537, 6.537, -4.608], [6.537, 2.179, -4.608], [2.179, 6.537, -4.608], [2.179, 2.179, -4.608], [8.716, 6.537, -3.064], [0.0, 2.179, -3.064], [4.358, 6.537, -3.064], [4.358, 2.179, -3.064], [0.0, 0.0, -1.532], [0.0, 4.358, -1.532], [4.358, 0.0, -1.532], [4.358, 4.358, -1.532], [6.537, 8.716, 0.0], [6.537, 4.358, 0.0], [2.179, 0.0, 0.0], [2.179, 4.358, 0.0], [6.537, 6.537, 1.544], [6.537, 2.179, 1.544], [2.179, 6.537, 1.544], [2.179, 2.179, 1.544], [8.716, 6.537, 3.088], [0.0, 2.179, 3.088], [4.358, 6.537, 3.088], [4.358, 2.179, 3.088], [0.0, 0.0, 4.62], [0.0, 4.358, 4.62], [4.358, 0.0, 4.62], [4.358, 4.358, 4.62], [6.537, 8.716, 6.152], [6.537, 4.358, 6.152], [2.179, 0.0, 6.152], [2.179, 4.358, 6.152], [6.443, 6.492, 7.751], [6.821, 2.21, 7.66], [2.073, 6.517, 7.765], [2.191, 2.181, 7.697], [-0.122, 7.587, 8.997], [4.526, 2.519, 8.982], [4.199, 5.967, 9.368], [0.115, 2.025, 9.436], [2.395, 3.99, 9.719], [6.728, 6.248, 10.362], [8.702, 4.638, 10.342], [1.784, 6.594, 10.606], [4.509, 1.313, 11.248], [8.544, -0.177, 11.512], [4.383, 7.517, 11.522], [2.253, 0.109, 12.087], [2.91, 3.332, 12.443], [5.611, 5.54, 12.542], [8.338, 6.21, 12.496], [8.163, 3.111, 12.758], [2.78, 6.11, 12.899], [6.268, 0.156, 13.048], [5.506, 2.852, 13.165], [1.101, 7.531, 13.976], [1.408, 1.701, 13.948], [1.073, 4.791, 14.275], [7.085, 4.87, 14.428], [4.18, 7.643, 14.329], [4.267, 4.816, 14.512], [3.941, 1.546, 14.617], [2.566, 6.169, 15.742], [8.519, 0.377, 15.844], [5.806, 0.319, 15.802], [2.551, 3.366, 15.697], [8.586, 3.24, 15.791], [8.549, 6.249, 15.886], [2.508, 0.163, 15.878], [5.714, 6.329, 15.922], [5.756, 3.283, 15.953], [4.134, 1.815, 17.178], [4.142, 4.735, 17.232], [4.127, 7.612, 17.38], [7.123, 4.738, 17.426], [1.297, 1.867, 17.455], [7.081, 1.86, 17.49], [1.263, 4.73, 17.435], [7.11, 7.616, 17.585], [1.244, 7.553, 17.58], [8.558, 6.093, 19.14], [8.58, 3.315, 19.057], [8.605, 0.414, 19.083], [5.563, 6.113, 18.987], [5.528, 3.316, 18.94], [5.534, 0.401, 18.935], [2.748, 6.108, 19.054], [2.77, 3.332, 18.978], [2.726, 0.38, 18.983], [7.03, 4.668, 20.588], [7.054, 1.834, 20.484], [7.059, 7.676, 20.495], [4.184, 4.717, 20.644], [4.145, 1.827, 20.491], [4.173, 7.642, 20.52], [1.304, 4.689, 20.692], [1.316, 1.844, 20.608], [1.289, 7.644, 20.624], [8.436, 6.205, 22.102], [8.487, 3.195, 22.162], [8.478, 0.415, 22.118], [5.683, 6.267, 22.071], [5.589, 3.138, 22.112], [5.612, 0.414, 22.07], [2.768, 6.235, 22.15], [2.81, 3.191, 22.197], [2.789, 0.388, 22.157]]}}, {"contact_face": "(100)", "contact_strains_percent": [3.4, 3.4], "area_angstrom2": 38.0, "formula": "Al11Cu16Ga8Pd22Sb16", "electron_barrier_eV": 0.52, "hole_barrier_eV": 0.32, "interface_energy_J_per_m2": -0.66, "rough_electron_barriers_at_the_semiconductors_upper_and_lower_faces_from_the_field_in_its_middle_eV": [0.2, 0.84], "depth_of_the_deepest_atom_whose_bonding_differs_from_the_bulks_angstrom": 4.6, "k_mesh": [4, 4, 1], "largest_force_eV_per_angstrom": 0.114, "relaxation_settled": true, "thickest_mixed_layer_angstrom": 1.3, "contact_atoms": 38, "contact_atoms_over_3.6_angstrom_from_the_semiconductors": 22, "structure_from_the_learned_potential": {"lattice_angstrom": [[4.358, 4.358, 0.0], [-4.358, 4.358, 0.0], [-3.807, -0.003, 38.804]], "species": ["Pd", "Pd", "Pd", "Pd", "Cu", "Cu", "Cu", "Cu", "Pd", "Pd", "Pd", "Pd", "Al", "Al", "Sb", "Sb", "Pd", "Ga", "Ga", "Sb", "Sb", "Al", "Al", "Sb", "Sb", "Ga", "Ga", "Sb", "Sb", "Al", "Al", "Sb", "Sb", "Ga", "Ga", "Sb", "Sb", "Al", "Al", "Sb", "Sb", "Ga", "Ga", "Sb", "Sb", "Pd", "Al", "Al", "Al", "Pd", "Pd", "Pd", "Pd", "Cu", "Cu", "Cu", "Cu", "Pd", "Pd", "Pd", "Pd", "Cu", "Cu", "Cu", "Cu", "Pd", "Pd", "Pd", "Pd", "Cu", "Cu", "Cu", "Cu"], "cartesian_positions_angstrom": [[-0.093, 2.185, -14.666], [-0.097, 6.543, -14.665], [-2.347, 4.366, -14.656], [2.011, 4.366, -14.652], [4.175, 4.403, -13.277], [-0.19, 4.323, -13.276], [2.073, 2.185, -13.276], [2.149, 6.55, -13.258], [-0.091, 6.54, -11.893], [1.993, 4.355, -11.73], [-2.366, 4.378, -11.716], [0.002, 2.181, -11.666], [-0.229, 4.43, -10.492], [4.117, 4.287, -10.49], [2.004, 6.54, -10.064], [1.135, 2.176, -9.198], [-0.562, 6.537, -9.117], [0.0, -0.131, -7.724], [0.0, 4.49, -7.722], [2.179, 4.358, -6.152], [-2.179, 4.358, -6.152], [2.179, 2.179, -4.608], [2.179, 6.537, -4.608], [0.0, 6.537, -3.064], [0.0, 2.179, -3.064], [0.0, 0.0, -1.532], [0.0, 4.358, -1.532], [2.179, 4.358, 0.0], [-2.179, 4.358, 0.0], [2.179, 2.179, 1.544], [2.179, 6.537, 1.544], [0.0, 6.537, 3.088], [0.0, 2.179, 3.088], [0.0, 0.0, 4.62], [0.0, 4.358, 4.62], [2.179, 4.358, 6.152], [-2.179, 4.358, 6.152], [2.17, 2.172, 7.684], [2.172, 6.544, 7.685], [-0.009, 6.452, 9.233], [-0.006, 2.273, 9.237], [4.316, 4.366, 10.558], [0.082, 4.367, 10.937], [-2.336, 4.276, 12.224], [2.398, 4.288, 12.44], [-0.03, 4.389, 13.566], [-1.754, 6.374, 14.151], [-1.77, 2.311, 14.171], [-3.877, 4.374, 14.526], [2.467, 4.357, 15.263], [0.403, 2.261, 15.51], [0.395, 6.482, 15.525], [-1.685, 4.357, 15.734], [-1.778, 2.083, 17.038], [-4.01, 4.372, 17.045], [-1.782, 6.632, 17.044], [0.521, 4.371, 17.109], [0.406, 2.181, 18.454], [0.411, 6.558, 18.456], [-1.768, 4.356, 18.459], [2.619, 4.36, 18.504], [-1.762, 6.525, 19.886], [0.404, 4.369, 19.886], [-3.926, 4.369, 19.897], [-1.762, 2.194, 19.89], [-1.768, 4.363, 21.316], [0.43, 2.187, 21.3], [0.426, 6.542, 21.306], [2.587, 4.359, 21.303], [-1.737, 6.543, 22.728], [0.396, 4.362, 22.721], [-3.965, 4.366, 22.721], [-1.733, 2.182, 22.717]]}, "structure_relaxed_in_r2scan": {"lattice_angstrom": [[4.358, 4.358, 0.0], [-4.358, 4.358, 0.0], [-3.82, 0.002, 38.745]], "species": ["Pd", "Pd", "Pd", "Pd", "Cu", "Cu", "Cu", "Cu", "Pd", "Pd", "Pd", "Pd", "Al", "Al", "Sb", "Sb", "Pd", "Ga", "Ga", "Sb", "Sb", "Al", "Al", "Sb", "Sb", "Ga", "Ga", "Sb", "Sb", "Al", "Al", "Sb", "Sb", "Ga", "Ga", "Sb", "Sb", "Al", "Al", "Sb", "Sb", "Ga", "Ga", "Sb", "Sb", "Pd", "Al", "Al", "Al", "Pd", "Pd", "Pd", "Pd", "Cu", "Cu", "Cu", "Cu", "Pd", "Pd", "Pd", "Pd", "Cu", "Cu", "Cu", "Cu", "Pd", "Pd", "Pd", "Pd", "Cu", "Cu", "Cu", "Cu"], "cartesian_positions_angstrom": [[-0.083, 2.188, -14.636], [-0.109, 6.541, -14.644], [-2.327, 4.379, -14.622], [2.028, 4.354, -14.617], [4.197, 4.386, -13.266], [-0.166, 4.341, -13.264], [2.077, 2.188, -13.245], [2.12, 6.548, -13.266], [-0.081, 6.544, -11.871], [2.018, 4.359, -11.688], [-2.341, 4.383, -11.685], [-0.026, 2.185, -11.713], [-0.205, 4.42, -10.46], [4.144, 4.298, -10.46], [2.008, 6.546, -10.029], [1.15, 2.17, -9.249], [-0.547, 6.536, -9.112], [-0.001, -0.148, -7.722], [-0.001, 4.503, -7.722], [2.179, 4.358, -6.152], [-2.179, 4.358, -6.152], [2.179, 2.179, -4.608], [2.179, 6.537, -4.608], [0.0, 6.537, -3.064], [0.0, 2.179, -3.064], [0.0, 0.0, -1.532], [0.0, 4.358, -1.532], [2.179, 4.358, 0.0], [-2.179, 4.358, 0.0], [2.179, 2.179, 1.544], [2.179, 6.537, 1.544], [0.0, 6.537, 3.088], [0.0, 2.179, 3.088], [0.0, 0.0, 4.62], [0.0, 4.358, 4.62], [2.179, 4.358, 6.152], [-2.179, 4.358, 6.152], [2.172, 2.174, 7.688], [2.175, 6.544, 7.692], [-0.007, 6.476, 9.238], [-0.0, 2.293, 9.243], [4.328, 4.391, 10.563], [0.094, 4.391, 10.937], [-2.319, 4.16, 12.227], [2.424, 4.191, 12.428], [0.013, 4.478, 13.527], [-1.748, 6.379, 14.157], [-1.796, 2.244, 14.177], [-3.886, 4.396, 14.492], [2.488, 4.35, 15.335], [0.408, 2.261, 15.498], [0.403, 6.522, 15.55], [-1.693, 4.342, 15.664], [-1.768, 2.126, 17.05], [-3.975, 4.386, 17.031], [-1.785, 6.573, 17.05], [0.465, 4.374, 17.112], [0.408, 2.178, 18.448], [0.409, 6.572, 18.45], [-1.783, 4.356, 18.455], [2.617, 4.355, 18.435], [-1.762, 6.54, 19.861], [0.41, 4.373, 19.85], [-3.95, 4.37, 19.891], [-1.764, 2.178, 19.869], [-1.768, 4.37, 21.28], [0.43, 2.196, 21.274], [0.417, 6.54, 21.278], [2.577, 4.358, 21.276], [-1.744, 6.544, 22.711], [0.394, 4.367, 22.702], [-3.964, 4.367, 22.691], [-1.745, 2.187, 22.687]]}}, {"contact_face": "(110)", "contact_strains_percent": [3.4, -2.5], "area_angstrom2": 76.0, "formula": "Al22Cu37Ga16Pd43Sb36", "electron_barrier_eV": 0.64, "hole_barrier_eV": 0.21, "interface_energy_J_per_m2": -0.59, "k_mesh": [4, 4, 1], "largest_force_eV_per_angstrom": 0.093, "relaxation_settled": true, "thickest_mixed_layer_angstrom": 2.9, "contact_atoms": 80, "contact_atoms_over_3.6_angstrom_from_the_semiconductors": 36, "structure_from_the_learned_potential": {"lattice_angstrom": [[8.716, 0.0, 0.0], [0.0, 8.716, 0.0], [-2.129, 0.842, 41.127]], "species": ["Pd", "Pd", "Pd", "Cu", "Cu", "Cu", "Cu", "Cu", "Pd", "Pd", "Pd", "Cu", "Al", "Sb", "Sb", "Cu", "Pd", "Pd", "Pd", "Pd", "Sb", "Pd", "Pd", "Sb", "Al", "Al", "Al", "Al", "Sb", "Sb", "Sb", "Sb", "Ga", "Ga", "Ga", "Ga", "Sb", "Sb", "Sb", "Sb", "Al", "Al", "Al", "Al", "Sb", "Sb", "Sb", "Sb", "Ga", "Ga", "Ga", "Ga", "Sb", "Sb", "Sb", "Sb", "Al", "Al", "Al", "Al", "Sb", "Sb", "Sb", "Sb", "Ga", "Ga", "Ga", "Ga", "Sb", "Sb", "Sb", "Sb", "Al", "Al", "Al", "Al", "Sb", "Sb", "Sb", "Sb", "Ga", "Ga", "Ga", "Ga", "Sb", "Pd", "Sb", "Pd", "Sb", "Sb", "Pd", "Pd", "Pd", "Pd", "Cu", "Cu", "Al", "Al", "Al", "Al", "Pd", "Cu", "Cu", "Cu", "Cu", "Al", "Pd", "Pd", "Pd", "Pd", "Pd", "Pd", "Cu", "Cu", "Cu", "Cu", "Cu", "Cu", "Pd", "Pd", "Pd", "Pd", "Pd", "Pd", "Cu", "Cu", "Cu", "Cu", "Cu", "Cu", "Pd", "Pd", "Pd", "Pd", "Pd", "Pd", "Cu", "Cu", "Cu", "Cu", "Cu", "Cu", "Pd", "Pd", "Pd", "Pd", "Pd", "Pd", "Cu", "Cu", "Cu", "Cu", "Cu", "Cu"], "cartesian_positions_angstrom": [[-0.123, 0.049, -15.507], [4.239, 8.687, -15.498], [4.244, 2.94, -15.471], [2.083, 4.352, -15.225], [6.413, 4.358, -15.272], [6.418, 7.313, -15.24], [2.036, 1.45, -15.154], [2.092, 7.314, -15.195], [4.249, 5.782, -15.406], [-0.122, 2.917, -15.416], [-0.113, 5.81, -15.328], [6.46, 1.447, -15.22], [4.378, 7.211, -13.423], [4.37, 1.419, -13.342], [8.735, 7.49, -13.26], [8.753, 1.487, -13.218], [2.304, 5.853, -12.967], [6.461, 5.861, -12.996], [6.431, 2.96, -12.963], [2.334, 2.97, -12.921], [8.74, 4.206, -13.083], [6.491, 8.728, -12.588], [2.267, 8.713, -12.577], [4.394, 4.524, -11.898], [6.578, 1.735, -10.808], [2.131, 1.712, -10.794], [2.252, 7.039, -10.765], [6.464, 7.04, -10.786], [-0.005, 6.593, -9.318], [4.357, 2.118, -9.268], [-0.004, 2.163, -9.242], [4.363, 6.589, -9.156], [-0.002, -0.007, -7.697], [-0.001, 4.401, -7.741], [4.359, 0.046, -7.633], [4.358, 4.315, -7.708], [6.537, 8.716, -6.152], [6.537, 4.358, -6.152], [2.179, 0.0, -6.152], [2.179, 4.358, -6.152], [6.537, 6.537, -4.608], [6.537, 2.179, -4.608], [2.179, 6.537, -4.608], [2.179, 2.179, -4.608], [8.716, 6.537, -3.064], [0.0, 2.179, -3.064], [4.358, 6.537, -3.064], [4.358, 2.179, -3.064], [0.0, 0.0, -1.532], [0.0, 4.358, -1.532], [4.358, 0.0, -1.532], [4.358, 4.358, -1.532], [6.537, 8.716, 0.0], [6.537, 4.358, 0.0], [2.179, 0.0, 0.0], [2.179, 4.358, 0.0], [6.537, 6.537, 1.544], [6.537, 2.179, 1.544], [2.179, 6.537, 1.544], [2.179, 2.179, 1.544], [8.716, 6.537, 3.088], [0.0, 2.179, 3.088], [4.358, 6.537, 3.088], [4.358, 2.179, 3.088], [0.0, 0.0, 4.62], [0.0, 4.358, 4.62], [4.358, 0.0, 4.62], [4.358, 4.358, 4.62], [6.537, 8.716, 6.152], [6.537, 4.358, 6.152], [2.179, 0.0, 6.152], [2.179, 4.358, 6.152], [6.538, 6.538, 7.645], [6.532, 2.178, 7.684], [2.18, 6.539, 7.74], [2.183, 2.176, 7.72], [8.696, 2.17, 9.246], [8.653, 6.545, 9.243], [4.422, 6.551, 9.24], [4.377, 2.149, 9.262], [4.866, 4.352, 10.77], [8.204, 4.361, 10.802], [8.161, -0.002, 10.842], [4.894, -0.005, 10.882], [2.178, 6.619, 12.216], [6.539, 3.689, 12.598], [6.516, 6.476, 12.627], [6.55, 0.803, 12.765], [0.262, 2.168, 12.892], [4.12, 2.241, 13.023], [0.098, 7.953, 13.227], [4.155, 5.084, 13.182], [4.182, 8.103, 13.273], [0.262, 4.949, 13.304], [6.504, 5.171, 14.915], [2.218, 2.368, 14.931], [2.272, 5.181, 14.945], [2.084, 8.229, 14.958], [6.378, 2.318, 14.963], [6.565, 8.106, 15.066], [8.606, 1.08, 15.285], [8.693, 6.522, 15.402], [4.374, 6.608, 15.376], [4.333, 3.713, 15.396], [4.289, 0.895, 15.408], [8.697, 3.748, 15.541], [2.146, 6.676, 16.998], [6.54, 3.738, 17.067], [2.075, 3.791, 17.092], [2.137, 0.86, 17.109], [6.439, 0.865, 17.12], [6.48, 6.665, 17.112], [8.656, 8.113, 17.346], [4.3, 8.1, 17.345], [4.318, 5.181, 17.363], [4.289, 2.346, 17.401], [8.652, 5.27, 17.48], [8.666, 2.284, 17.529], [3.978, 3.776, 19.489], [8.352, 3.782, 19.544], [3.992, 6.657, 19.454], [8.331, 6.698, 19.533], [3.994, 0.848, 19.453], [8.333, 0.81, 19.526], [6.182, 2.328, 19.293], [1.818, 2.3, 19.283], [6.175, 5.201, 19.261], [1.816, 5.244, 19.246], [6.154, 8.111, 19.277], [1.82, 8.108, 19.231], [1.8, 3.774, 21.405], [6.162, 3.782, 21.434], [1.8, 6.67, 21.397], [6.158, 6.659, 21.434], [1.807, 0.84, 21.418], [6.158, 0.847, 21.434], [3.979, 2.306, 21.598], [8.341, 2.301, 21.645], [3.976, 5.229, 21.622], [8.343, 5.233, 21.68], [3.982, 8.106, 21.603], [8.338, 8.111, 21.69], [8.633, 3.747, 23.769], [4.275, 3.752, 23.722], [8.643, 6.669, 23.798], [4.27, 6.672, 23.742], [8.634, 0.867, 23.763], [4.275, 0.858, 23.709], [2.097, 2.322, 23.499], [6.456, 2.339, 23.511], [2.094, 5.22, 23.506], [6.455, 5.231, 23.572], [2.092, 8.082, 23.515], [6.457, 8.083, 23.557]]}, "structure_relaxed_in_r2scan": {"lattice_angstrom": [[8.716, 0.0, 0.0], [0.0, 8.716, 0.0], [-2.073, 0.842, 41.084]], "species": ["Pd", "Pd", "Pd", "Cu", "Cu", "Cu", "Cu", "Cu", "Pd", "Pd", "Pd", "Cu", "Al", "Sb", "Sb", "Cu", "Pd", "Pd", "Pd", "Pd", "Sb", "Pd", "Pd", "Sb", "Al", "Al", "Al", "Al", "Sb", "Sb", "Sb", "Sb", "Ga", "Ga", "Ga", "Ga", "Sb", "Sb", "Sb", "Sb", "Al", "Al", "Al", "Al", "Sb", "Sb", "Sb", "Sb", "Ga", "Ga", "Ga", "Ga", "Sb", "Sb", "Sb", "Sb", "Al", "Al", "Al", "Al", "Sb", "Sb", "Sb", "Sb", "Ga", "Ga", "Ga", "Ga", "Sb", "Sb", "Sb", "Sb", "Al", "Al", "Al", "Al", "Sb", "Sb", "Sb", "Sb", "Ga", "Ga", "Ga", "Ga", "Sb", "Pd", "Sb", "Pd", "Sb", "Sb", "Pd", "Pd", "Pd", "Pd", "Cu", "Cu", "Al", "Al", "Al", "Al", "Pd", "Cu", "Cu", "Cu", "Cu", "Al", "Pd", "Pd", "Pd", "Pd", "Pd", "Pd", "Cu", "Cu", "Cu", "Cu", "Cu", "Cu", "Pd", "Pd", "Pd", "Pd", "Pd", "Pd", "Cu", "Cu", "Cu", "Cu", "Cu", "Cu", "Pd", "Pd", "Pd", "Pd", "Pd", "Pd", "Cu", "Cu", "Cu", "Cu", "Cu", "Cu", "Pd", "Pd", "Pd", "Pd", "Pd", "Pd", "Cu", "Cu", "Cu", "Cu", "Cu", "Cu"], "cartesian_positions_angstrom": [[-0.138, 0.058, -15.454], [4.22, 8.694, -15.451], [4.227, 2.955, -15.414], [2.051, 4.356, -15.241], [6.406, 4.358, -15.298], [6.398, 7.31, -15.251], [2.023, 1.459, -15.166], [2.076, 7.304, -15.198], [4.234, 5.764, -15.358], [-0.14, 2.916, -15.347], [-0.135, 5.803, -15.285], [6.437, 1.454, -15.249], [4.369, 7.21, -13.408], [4.379, 1.428, -13.317], [8.738, 7.461, -13.236], [8.759, 1.472, -13.172], [2.296, 5.843, -12.976], [6.454, 5.846, -13.043], [6.452, 2.955, -13.02], [2.322, 2.96, -12.967], [8.74, 4.218, -12.992], [6.498, 8.719, -12.648], [2.281, 8.707, -12.629], [4.395, 4.52, -11.959], [6.582, 1.727, -10.844], [2.142, 1.702, -10.819], [2.258, 7.043, -10.778], [6.478, 7.023, -10.82], [-0.0, 6.579, -9.311], [4.363, 2.117, -9.271], [-0.001, 2.148, -9.246], [4.374, 6.61, -9.17], [-0.003, -0.018, -7.686], [-0.0, 4.388, -7.735], [4.361, 0.047, -7.626], [4.36, 4.327, -7.716], [6.537, 8.716, -6.152], [6.537, 4.358, -6.152], [2.179, 0.0, -6.152], [2.179, 4.358, -6.152], [6.537, 6.537, -4.608], [6.537, 2.179, -4.608], [2.179, 6.537, -4.608], [2.179, 2.179, -4.608], [8.716, 6.537, -3.064], [0.0, 2.179, -3.064], [4.358, 6.537, -3.064], [4.358, 2.179, -3.064], [0.0, 0.0, -1.532], [0.0, 4.358, -1.532], [4.358, 0.0, -1.532], [4.358, 4.358, -1.532], [6.537, 8.716, 0.0], [6.537, 4.358, 0.0], [2.179, 0.0, 0.0], [2.179, 4.358, 0.0], [6.537, 6.537, 1.544], [6.537, 2.179, 1.544], [2.179, 6.537, 1.544], [2.179, 2.179, 1.544], [8.716, 6.537, 3.088], [0.0, 2.179, 3.088], [4.358, 6.537, 3.088], [4.358, 2.179, 3.088], [0.0, 0.0, 4.62], [0.0, 4.358, 4.62], [4.358, 0.0, 4.62], [4.358, 4.358, 4.62], [6.537, 8.716, 6.152], [6.537, 4.358, 6.152], [2.179, 0.0, 6.152], [2.179, 4.358, 6.152], [6.541, 6.536, 7.65], [6.535, 2.179, 7.689], [2.19, 6.538, 7.741], [2.188, 2.176, 7.718], [8.708, 2.162, 9.253], [8.656, 6.539, 9.267], [4.433, 6.562, 9.272], [4.377, 2.152, 9.278], [4.902, 4.343, 10.768], [8.136, 4.338, 10.774], [8.119, 0.005, 10.827], [4.953, 0.013, 10.886], [2.191, 6.618, 12.239], [6.534, 3.689, 12.639], [6.521, 6.485, 12.677], [6.582, 0.801, 12.818], [0.274, 2.208, 12.917], [4.128, 2.229, 13.068], [0.15, 7.962, 13.231], [4.138, 5.073, 13.198], [4.176, 8.117, 13.286], [0.262, 4.982, 13.323], [6.485, 5.155, 14.93], [2.202, 2.356, 14.951], [2.263, 5.19, 14.973], [2.103, 8.221, 14.981], [6.385, 2.329, 14.986], [6.521, 8.121, 15.088], [8.596, 1.05, 15.306], [8.682, 6.56, 15.415], [4.372, 6.603, 15.384], [4.329, 3.703, 15.414], [4.288, 0.913, 15.435], [8.691, 3.756, 15.531], [2.159, 6.68, 17.028], [6.56, 3.736, 17.087], [2.092, 3.793, 17.104], [2.156, 0.853, 17.127], [6.444, 0.868, 17.151], [6.496, 6.663, 17.112], [8.669, 8.124, 17.363], [4.316, 8.103, 17.345], [4.332, 5.179, 17.359], [4.301, 2.349, 17.418], [8.673, 5.268, 17.473], [8.693, 2.283, 17.519], [3.95, 3.782, 19.471], [8.322, 3.779, 19.522], [3.96, 6.66, 19.434], [8.309, 6.693, 19.506], [3.972, 0.845, 19.445], [8.303, 0.826, 19.507], [6.146, 2.333, 19.318], [1.799, 2.298, 19.315], [6.149, 5.211, 19.285], [1.786, 5.243, 19.278], [6.134, 8.102, 19.301], [1.788, 8.112, 19.271], [1.777, 3.774, 21.419], [6.138, 3.783, 21.446], [1.77, 6.672, 21.417], [6.133, 6.661, 21.45], [1.785, 0.842, 21.444], [6.134, 0.854, 21.449], [3.954, 2.31, 21.569], [8.316, 2.306, 21.622], [3.947, 5.234, 21.591], [8.316, 5.234, 21.646], [3.956, 8.106, 21.576], [8.308, 8.112, 21.652], [8.665, 3.754, 23.732], [4.302, 3.759, 23.679], [8.668, 6.671, 23.76], [4.306, 6.674, 23.708], [8.661, 0.865, 23.727], [4.297, 0.858, 23.67], [2.123, 2.33, 23.524], [6.48, 2.342, 23.538], [2.125, 5.222, 23.52], [6.485, 5.224, 23.594], [2.124, 8.076, 23.54], [6.482, 8.092, 23.573]]}}, {"contact_face": "(110)", "contact_strains_percent": [3.4, -2.5], "area_angstrom2": 76.0, "formula": "Al21Cu41Ga17Pd43Sb32", "electron_barrier_eV": 0.57, "hole_barrier_eV": 0.28, "interface_energy_J_per_m2": -0.55, "depth_of_the_deepest_atom_whose_bonding_differs_from_the_bulks_angstrom": 4.6, "k_mesh": [4, 2, 1], "largest_force_eV_per_angstrom": 0.094, "relaxation_settled": true, "thickest_mixed_layer_angstrom": 4.9, "contact_atoms": 84, "contact_atoms_over_3.6_angstrom_from_the_semiconductors": 32, "structure_from_the_learned_potential": {"lattice_angstrom": [[4.358, 4.358, 0.0], [-8.716, 8.716, 0.0], [5.048, -0.59, 39.698]], "species": ["Cu", "Al", "Cu", "Cu", "Cu", "Pd", "Cu", "Cu", "Cu", "Pd", "Pd", "Cu", "Al", "Al", "Al", "Cu", "Pd", "Pd", "Pd", "Pd", "Cu", "Pd", "Pd", "Sb", "Pd", "Ga", "Cu", "Pd", "Pd", "Sb", "Cu", "Sb", "Sb", "Pd", "Ga", "Ga", "Ga", "Ga", "Sb", "Sb", "Sb", "Sb", "Al", "Al", "Al", "Al", "Sb", "Sb", "Sb", "Sb", "Ga", "Ga", "Ga", "Ga", "Sb", "Sb", "Sb", "Sb", "Al", "Al", "Al", "Al", "Sb", "Sb", "Sb", "Sb", "Ga", "Ga", "Ga", "Ga", "Sb", "Sb", "Sb", "Sb", "Al", "Al", "Al", "Al", "Sb", "Sb", "Sb", "Sb", "Ga", "Ga", "Ga", "Ga", "Sb", "Pd", "Sb", "Sb", "Sb", "Al", "Cu", "Pd", "Pd", "Cu", "Pd", "Cu", "Pd", "Al", "Pd", "Al", "Al", "Cu", "Cu", "Al", "Cu", "Pd", "Pd", "Cu", "Pd", "Pd", "Cu", "Cu", "Pd", "Pd", "Cu", "Cu", "Pd", "Pd", "Pd", "Pd", "Pd", "Pd", "Cu", "Cu", "Cu", "Cu", "Cu", "Cu", "Pd", "Pd", "Pd", "Pd", "Pd", "Pd", "Cu", "Cu", "Cu", "Cu", "Cu", "Cu", "Pd", "Pd", "Pd", "Pd", "Pd", "Pd", "Cu", "Cu", "Cu", "Cu", "Cu", "Cu"], "cartesian_positions_angstrom": [[-4.211, 9.119, -14.666], [-0.457, 0.93, -14.236], [-1.113, 3.45, -14.521], [-1.819, 8.487, -14.6], [-3.738, 3.954, -14.62], [-3.787, 6.636, -14.309], [-1.269, 5.969, -14.471], [-6.551, 6.749, -14.338], [1.382, 3.209, -14.136], [1.401, 5.92, -14.145], [-6.703, 9.439, -14.249], [-4.772, 11.464, -14.106], [-4.961, 5.262, -12.713], [-5.3, 8.193, -12.581], [-0.011, 4.704, -12.518], [2.552, 4.335, -12.334], [-3.102, 9.535, -12.452], [-0.729, 7.173, -12.291], [-2.484, 4.468, -12.538], [-0.222, 2.254, -12.102], [-3.264, 6.834, -11.712], [-7.828, 8.242, -12.008], [-5.729, 10.588, -11.731], [1.622, 6.72, -10.892], [-5.794, 6.555, -10.697], [-1.823, 8.503, -10.354], [3.402, 4.722, -10.105], [0.824, 4.255, -10.156], [-4.358, 8.727, -10.042], [1.228, 1.727, -9.812], [-1.733, 4.593, -10.1], [-3.886, 11.222, -9.727], [-3.646, 6.226, -9.117], [-0.581, 6.656, -9.36], [-0.014, 8.273, -7.654], [-4.333, 8.553, -7.618], [-0.007, 0.08, -7.758], [-0.02, 4.769, -7.797], [-2.179, 8.716, -6.152], [-6.537, 8.716, -6.152], [2.179, 4.358, -6.152], [-2.179, 4.358, -6.152], [-2.179, 6.537, -4.608], [-2.179, 10.896, -4.608], [2.179, 2.179, -4.608], [2.179, 6.537, -4.608], [0.0, 6.537, -3.064], [-4.358, 6.537, -3.064], [-4.358, 10.896, -3.064], [0.0, 2.179, -3.064], [0.0, 8.716, -1.532], [-4.358, 8.716, -1.532], [0.0, 0.0, -1.532], [0.0, 4.358, -1.532], [-2.179, 8.716, 0.0], [-6.537, 8.716, 0.0], [2.179, 4.358, 0.0], [-2.179, 4.358, 0.0], [-2.179, 6.537, 1.544], [-2.179, 10.896, 1.544], [2.179, 2.179, 1.544], [2.179, 6.537, 1.544], [0.0, 6.537, 3.088], [-4.358, 6.537, 3.088], [-4.358, 10.896, 3.088], [0.0, 2.179, 3.088], [0.0, 8.716, 4.62], [-4.358, 8.716, 4.62], [0.0, 0.0, 4.62], [0.0, 4.358, 4.62], [-2.179, 8.716, 6.152], [-6.537, 8.716, 6.152], [2.179, 4.358, 6.152], [-2.179, 4.358, 6.152], [-2.225, 6.547, 7.716], [-2.178, 10.884, 7.704], [2.18, 2.197, 7.701], [2.218, 6.522, 7.642], [0.052, 6.457, 9.163], [-4.36, 11.016, 9.245], [-0.025, 2.151, 9.234], [-4.395, 6.581, 9.331], [-4.953, 8.883, 10.711], [-4.082, 4.246, 10.656], [0.01, 4.324, 10.766], [-8.477, 8.814, 10.953], [-2.077, 4.189, 12.45], [-6.67, 9.281, 12.608], [-6.323, 6.554, 12.732], [-1.354, 7.905, 12.653], [1.583, 3.364, 12.761], [-4.218, 9.126, 13.175], [-4.583, 11.898, 13.134], [-3.552, 6.621, 13.164], [-0.466, 1.553, 13.323], [-5.036, 5.281, 14.901], [-5.412, 7.936, 14.998], [-5.912, 10.549, 14.894], [-0.323, 7.05, 14.879], [-2.101, 2.532, 14.926], [-3.278, 10.416, 15.036], [-7.883, 8.772, 15.055], [0.124, 4.572, 14.917], [-2.414, 5.126, 14.984], [2.633, 4.353, 14.991], [-2.851, 7.778, 15.304], [-0.611, 1.239, 16.848], [-1.095, 3.73, 16.881], [-4.038, 6.522, 17.058], [1.4, 3.224, 16.798], [-4.762, 11.747, 16.946], [1.15, 5.79, 16.899], [-4.275, 9.162, 17.143], [-3.606, 4.002, 16.875], [-6.785, 9.504, 17.103], [-1.73, 8.862, 17.143], [-1.461, 6.266, 17.06], [-6.577, 6.989, 17.238], [-3.234, 10.194, 19.281], [-0.268, 7.372, 19.038], [2.514, 4.41, 18.927], [-5.396, 8.078, 19.219], [-2.581, 5.087, 19.055], [0.433, 2.256, 19.0], [-8.015, 8.374, 19.088], [-5.068, 5.542, 19.323], [-2.103, 2.582, 19.028], [-5.72, 10.647, 19.201], [-2.849, 7.646, 19.152], [-0.031, 4.8, 19.015], [-1.86, 8.749, 21.338], [1.095, 5.838, 21.079], [-4.587, 11.711, 21.276], [-3.888, 6.65, 21.31], [-1.022, 3.704, 21.112], [-6.947, 9.459, 21.169], [-6.407, 6.961, 21.347], [-3.638, 4.052, 21.186], [-0.757, 1.134, 20.994], [-4.42, 9.145, 21.358], [-1.392, 6.254, 21.017], [1.559, 3.313, 21.094], [-0.399, 7.266, 23.233], [2.662, 4.408, 23.177], [-3.247, 10.23, 23.405], [-2.354, 5.163, 23.127], [0.296, 2.209, 23.111], [-5.384, 8.027, 23.541], [-4.958, 5.516, 23.336], [-2.229, 2.587, 23.104], [-7.858, 8.457, 23.43], [-2.9, 7.624, 23.528], [0.15, 4.78, 23.269], [-5.859, 10.558, 23.201]]}, "structure_relaxed_in_r2scan": {"lattice_angstrom": [[4.358, 4.358, 0.0], [-8.716, 8.716, 0.0], [5.032, -0.606, 39.638]], "species": ["Cu", "Al", "Cu", "Cu", "Cu", "Pd", "Cu", "Cu", "Cu", "Pd", "Pd", "Cu", "Al", "Al", "Al", "Cu", "Pd", "Pd", "Pd", "Pd", "Cu", "Pd", "Pd", "Sb", "Pd", "Ga", "Cu", "Pd", "Pd", "Sb", "Cu", "Sb", "Sb", "Pd", "Ga", "Ga", "Ga", "Ga", "Sb", "Sb", "Sb", "Sb", "Al", "Al", "Al", "Al", "Sb", "Sb", "Sb", "Sb", "Ga", "Ga", "Ga", "Ga", "Sb", "Sb", "Sb", "Sb", "Al", "Al", "Al", "Al", "Sb", "Sb", "Sb", "Sb", "Ga", "Ga", "Ga", "Ga", "Sb", "Sb", "Sb", "Sb", "Al", "Al", "Al", "Al", "Sb", "Sb", "Sb", "Sb", "Ga", "Ga", "Ga", "Ga", "Sb", "Pd", "Sb", "Sb", "Sb", "Al", "Cu", "Pd", "Pd", "Cu", "Pd", "Cu", "Pd", "Al", "Pd", "Al", "Al", "Cu", "Cu", "Al", "Cu", "Pd", "Pd", "Cu", "Pd", "Pd", "Cu", "Cu", "Pd", "Pd", "Cu", "Cu", "Pd", "Pd", "Pd", "Pd", "Pd", "Pd", "Cu", "Cu", "Cu", "Cu", "Cu", "Cu", "Pd", "Pd", "Pd", "Pd", "Pd", "Pd", "Cu", "Cu", "Cu", "Cu", "Cu", "Cu", "Pd", "Pd", "Pd", "Pd", "Pd", "Pd", "Cu", "Cu", "Cu", "Cu", "Cu", "Cu"], "cartesian_positions_angstrom": [[-4.211, 9.132, -14.562], [-0.501, 0.98, -14.303], [-1.108, 3.481, -14.43], [-1.819, 8.494, -14.484], [-3.705, 3.998, -14.493], [-3.822, 6.631, -14.268], [-1.322, 5.972, -14.414], [-6.527, 6.724, -14.287], [1.447, 3.222, -14.098], [1.334, 5.904, -14.192], [-6.742, 9.397, -14.275], [-4.701, 11.531, -14.233], [-4.953, 5.29, -12.613], [-5.326, 8.212, -12.535], [0.037, 4.715, -12.416], [2.583, 4.507, -12.308], [-3.146, 9.618, -12.335], [-0.689, 7.186, -12.278], [-2.434, 4.552, -12.393], [-0.098, 2.24, -12.138], [-3.275, 6.95, -11.67], [-7.825, 8.185, -12.008], [-5.809, 10.707, -11.968], [1.629, 6.682, -10.853], [-5.729, 6.523, -10.609], [-1.842, 8.487, -10.324], [3.553, 4.747, -10.094], [1.03, 4.178, -10.079], [-4.857, 8.944, -9.976], [1.442, 1.612, -9.829], [-1.537, 4.356, -9.983], [-3.794, 11.22, -9.689], [-3.544, 6.28, -9.096], [-0.644, 6.571, -9.382], [-0.008, 8.266, -7.722], [-4.329, 8.49, -7.621], [-0.005, 0.074, -7.737], [-0.03, 4.73, -7.791], [-2.179, 8.716, -6.152], [-6.537, 8.716, -6.152], [2.179, 4.358, -6.152], [-2.179, 4.358, -6.152], [-2.179, 6.537, -4.608], [-2.179, 10.896, -4.608], [2.179, 2.179, -4.608], [2.179, 6.537, -4.608], [0.0, 6.537, -3.064], [-4.358, 6.537, -3.064], [-4.358, 10.896, -3.064], [0.0, 2.179, -3.064], [0.0, 8.716, -1.532], [-4.358, 8.716, -1.532], [0.0, 0.0, -1.532], [0.0, 4.358, -1.532], [-2.179, 8.716, 0.0], [-6.537, 8.716, 0.0], [2.179, 4.358, 0.0], [-2.179, 4.358, 0.0], [-2.179, 6.537, 1.544], [-2.179, 10.896, 1.544], [2.179, 2.179, 1.544], [2.179, 6.537, 1.544], [0.0, 6.537, 3.088], [-4.358, 6.537, 3.088], [-4.358, 10.896, 3.088], [0.0, 2.179, 3.088], [0.0, 8.716, 4.62], [-4.358, 8.716, 4.62], [0.0, 0.0, 4.62], [0.0, 4.358, 4.62], [-2.179, 8.716, 6.152], [-6.537, 8.716, 6.152], [2.179, 4.358, 6.152], [-2.179, 4.358, 6.152], [-2.211, 6.544, 7.718], [-2.174, 10.889, 7.704], [2.168, 2.202, 7.71], [2.221, 6.522, 7.658], [0.052, 6.472, 9.171], [-4.358, 11.083, 9.233], [-0.026, 2.167, 9.276], [-4.382, 6.602, 9.326], [-4.955, 8.928, 10.652], [-4.107, 4.281, 10.668], [0.001, 4.36, 10.809], [-8.507, 8.831, 11.014], [-2.108, 4.167, 12.48], [-6.574, 9.323, 12.58], [-6.349, 6.571, 12.661], [-1.371, 7.884, 12.673], [1.549, 3.338, 12.806], [-4.16, 9.105, 13.158], [-4.602, 11.834, 13.144], [-3.573, 6.598, 13.188], [-0.445, 1.465, 13.286], [-5.056, 5.276, 14.887], [-5.436, 7.943, 14.982], [-5.892, 10.552, 14.911], [-0.327, 7.045, 14.942], [-2.065, 2.505, 14.902], [-3.259, 10.398, 15.043], [-7.888, 8.782, 15.024], [0.143, 4.543, 14.94], [-2.413, 5.11, 15.022], [2.644, 4.341, 15.021], [-2.847, 7.779, 15.281], [-0.612, 1.202, 16.884], [-1.072, 3.7, 16.887], [-4.003, 6.51, 17.028], [1.449, 3.229, 16.882], [-4.716, 11.729, 16.963], [1.16, 5.793, 16.895], [-4.288, 9.134, 17.104], [-3.59, 3.996, 16.934], [-6.796, 9.483, 17.078], [-1.735, 8.821, 17.129], [-1.445, 6.228, 17.109], [-6.528, 6.968, 17.219], [-3.263, 10.182, 19.214], [-0.278, 7.363, 19.069], [2.55, 4.419, 18.976], [-5.374, 8.085, 19.194], [-2.565, 5.081, 19.084], [0.404, 2.245, 19.006], [-7.969, 8.382, 19.098], [-5.071, 5.544, 19.257], [-2.125, 2.578, 19.052], [-5.765, 10.632, 19.17], [-2.849, 7.63, 19.144], [-0.002, 4.792, 19.028], [-1.826, 8.754, 21.278], [1.094, 5.827, 21.114], [-4.629, 11.721, 21.221], [-3.931, 6.634, 21.274], [-1.028, 3.709, 21.123], [-6.918, 9.455, 21.19], [-6.459, 6.943, 21.253], [-3.621, 4.036, 21.196], [-0.732, 1.161, 21.057], [-4.376, 9.158, 21.325], [-1.408, 6.247, 21.065], [1.52, 3.29, 21.094], [-0.384, 7.258, 23.248], [2.594, 4.411, 23.179], [-3.23, 10.261, 23.373], [-2.413, 5.181, 23.161], [0.339, 2.204, 23.176], [-5.425, 8.02, 23.447], [-4.988, 5.495, 23.3], [-2.191, 2.607, 23.127], [-7.936, 8.432, 23.384], [-2.901, 7.669, 23.392], [0.078, 4.754, 23.285], [-5.807, 10.583, 23.189]]}}], "notes_on_the_results": {"notes": ["in 3 of its 4 cells the two crystals have mixed, so the interface isn't abrupt: the barrier there is that of the mixed layer found, and not of the contact's own crystal and face, and the interface energy includes the heat of that reaction, as far as this thin cell and short search let it go", "the search could add or remove atoms at the chemical potentials given, as if from a reservoir, and the interface energy includes what that gained; had the two crystals been their only source, with pure elements left over or the alloy's proportions shifted, the same cells would give −0.40 J/m², or less if those elements reacted in turn", "along (001) this ordered alloy is a stack of pure planes, and the search tried only three of each face's four endings, so which parent compound's layer meets the contact, and a surplus of up to a plane, may come from that limit or from only a slight preference"]}, "run_times": ["structure search with the learned potential PET-MAD, 4 runs (73 to 154 atoms): 404 to 899 s each on 16 vCPUs (AMD EPYC).", "r²SCAN relaxation in our DFT code, 4 runs (73 to 154 atoms): 58 to 674 s each on 16 vCPUs (Intel Xeon).", "r²SCAN single point in our DFT code (152 atoms): 771 s on 60 vCPUs (Intel Xeon).", "r²SCAN single point in our DFT code, 2 runs (73 to 154 atoms): 76 to 194 s each on 16 vCPUs (Intel Xeon).", "r²SCAN single point in our DFT code (154 atoms): 429 s on 60 vCPUs (Intel Xeon)."]}